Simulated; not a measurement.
{"material": "VCoSi on In₂AsP(110)", "family": "metallic compounds on III–V and II–VI semiconductors", "design": {"semiconductor": "In2AsP", "face": "(110)", "contact": "VCoSi"}, "name": "VCoSi on In₂AsP(110)", "semiconductor": "In2AsP", "semiconductor_face": "(110)", "contact": "VCoSi", "contact_structure": "relaxed from COD 8102916", "contact_space_group": "Pnma", "spin": "none, so any magnetic order is left out", "terminating_element": null, "segregated_element": null, "method": "Periodic cells of alternating semiconductor and contact, each with two interfaces and its own orientation of the contact, which takes the strain. The learned potential PET-MAD chose each cell's endings and arrangement. Our DFT code then relaxed all but the semiconductor's middle in r²SCAN (PAW, 480 eV). A barrier joins r²SCAN's Fermi level to the bulk's HSE06 band edges through the electrostatic potential in that middle, with spin–orbit coupling in the valence edge. It and the interface energy are means of the cell's two interfaces. The interface energy is against the bulk semiconductor and the strained contact, whose strain energy is the learned potential's, at the chemical potentials given, which are in the middle of any range that is left free, and against the pure element for any added atoms. That with no reservoir has each cell at the potentials that favour it least, of those that the two crystals allow with the difference between the two mixed elements held as given. A relaxation has settled once its forces are under 0.12 eV/Å and the next step promises under 0.03 eV, or once they are under 0.35 eV/Å and two steps have gained under 0.03 eV.", "check_against_measurements": {"summary": "This method failed its comparison with measurements on such contacts. Against 47 published barriers of cleanly laid contacts on III–V crystals, nearly all pure metals and two on an antimony-covered face, it was 0.30 eV off (root mean square), and 0.19 eV too low on average. The difference between two contacts on one crystal was 0.22 eV off, which is worse than the 0.17 eV of predicting none, though the difference between two semiconductors under one metal did beat that. These compounds, the ordered alloys and interface energies are unchecked. So these values are this method's, and aren't known to be a real contact's.", "properties": {}}, "notes": ["with one cell, the barrier is that of the arrangement found, and another search could give a different one", "arsenic's chemical potential is against its layers as r²SCAN relaxed them, which lie much further apart than in grey arsenic", "every interface is clean and at 0 K; the search lets the outer 3 to 4 Å of each crystal mix, which for a reactive metal can take up most or all of the contact, as that may be only 11 Å thick", "the search is short and can miss the lowest arrangement, and the barriers have no image lowering or band bending", "the k-mesh is shifted to leave out the zone's centre, so states at a band's very edge aren't sampled; a negative barrier means that the Fermi level lies in the band, and its size is rough", "VASP supplied the band edges' small steps from the k-mesh to the true extrema, and the spin–orbit shift", "the two mixed elements' chemical potentials differ as the energies of formation of InAs and InP do, or as nearly as the contact allows", "In₂AsP is an ordered crystal, which stands for the alloy with equal parts"], "caution": "Some of these results are doubtful; see the notes after them.", "electron_barrier_eV": -0.06, "hole_barrier_eV": 0.81, "hse06_band_gap_eV": 0.75, "interface_energy_J_per_m2": 1.49, "interface_energy_with_no_reservoir_J_per_m2": 1.83, "values_are": "means over the cells", "cells_without_a_result": 0, "barrier_standard_error_eV": 0.27, "barrier_standard_error_is": "from the difference between a cell's two interfaces", "chemical_potentials_against_the_elements_eV": {"In": -0.37, "As": -0.39, "P": -0.37, "V": -0.55, "Co": -0.55, "Si": -0.55}, "cells": [{"contact_face": "(001)", "contact_strains_percent": [1.2, -3.4], "area_angstrom2": 102.0, "formula": "As25Co43In52P30Si40V40", "electron_barrier_eV": -0.06, "hole_barrier_eV": 0.81, "interface_energy_J_per_m2": 1.49, "rough_electron_barriers_at_the_semiconductors_upper_and_lower_faces_from_the_field_in_its_middle_eV": [-0.33, 0.21], "k_mesh": [4, 2, 1], "largest_force_eV_per_angstrom": 0.101, "relaxation_settled": true, "thickest_mixed_layer_angstrom": 0.4, "contact_atoms": 123, "contact_atoms_over_3.6_angstrom_from_the_semiconductors": 74, "structure_from_the_learned_potential": {"lattice_angstrom": [[0.0, 6.001, 0.0], [-16.992, 0.0, 0.0], [-6.192, 1.52, 41.341]], "species": ["Si", "Si", "Si", "Si", "Si", "V", "V", "V", "V", "V", "V", "V", "V", "V", "V", "Si", "Si", "Si", "Si", "Si", "Co", "Co", "Co", "Co", "Co", "P", "P", "Co", "Co", "Co", "P", "P", "P", "In", "In", "In", "In", "As", "As", "As", "In", "In", "As", "In", "In", "In", "In", "In", "P", "P", "P", "In", "P", "As", "As", "As", "As", "In", "In", "In", "In", "In", "P", "In", "P", "In", "P", "In", "P", "As", "As", "As", "As", "In", "In", "In", "In", "In", "P", "In", "P", "In", "P", "In", "P", "As", "As", "As", "As", "In", "In", "In", "In", "In", "P", "In", "P", "In", "P", "In", "P", "As", "As", "In", "In", "In", "As", "As", "In", "In", "In", "P", "P", "In", "In", "P", "P", "As", "As", "In", "As", "In", "As", "In", "In", "In", "In", "In", "In", "As", "P", "P", "P", "P", "P", "Co", "Co", "Co", "Co", "Co", "Si", "Si", "Si", "Si", "Si", "V", "V", "V", "V", "V", "V", "V", "V", "V", "V", "Si", "Si", "Si", "Si", "Si", "Co", "Co", "Co", "Co", "Co", "Co", "Co", "Co", "Co", "Co", "Si", "Si", "Si", "Si", "Si", "V", "V", "V", "V", "V", "V", "V", "V", "V", "V", "Si", "Si", "Si", "Si", "Si", "Co", "Co", "Co", "Co", "Co", "Co", "Co", "Co", "Co", "Co", "Si", "Si", "Si", "Si", "Si", "V", "V", "V", "V", "V", "V", "V", "V", "V", "V", "Si", "Si", "Si", "Si", "Si", "Co", "Co", "Co", "Co", "Co", "Co", "Co", "Co", "Co", "Co"], "cartesian_positions_angstrom": [[-8.591, 2.189, -15.358], [-1.809, 2.162, -15.283], [-15.399, 2.203, -15.284], [-5.226, 2.164, -15.319], [-11.985, 2.155, -15.241], [-6.882, 4.007, -15.132], [-0.129, 3.96, -15.001], [-10.287, 3.968, -15.003], [-13.65, 3.97, -14.968], [-3.55, 3.93, -14.892], [-3.533, 0.901, -13.984], [-0.084, 0.891, -13.961], [-6.939, 0.93, -13.988], [-13.767, 1.029, -13.861], [-10.204, 1.036, -13.871], [-15.362, 4.981, -13.624], [-8.564, 5.134, -13.701], [-11.872, 5.256, -13.527], [-1.824, 5.105, -13.495], [-5.353, 5.182, -13.516], [-8.235, 2.994, -13.294], [-12.051, 3.041, -13.195], [-5.573, 2.951, -13.236], [-1.445, 2.852, -13.182], [-15.801, 2.71, -13.095], [-3.509, 2.731, -12.591], [-10.114, 2.924, -12.329], [-0.025, 4.917, -12.188], [-13.608, 5.045, -12.144], [-3.635, 4.78, -12.149], [-13.891, 2.866, -12.108], [-15.475, 0.593, -11.942], [-7.004, 2.084, -11.754], [-1.584, 0.815, -11.35], [-8.872, 0.298, -11.365], [-11.945, 0.983, -11.288], [-4.788, 0.825, -11.099], [-0.021, 4.324, -9.869], [-12.861, 4.715, -9.749], [-4.072, 4.371, -9.743], [-10.758, 3.098, -9.548], [-14.827, 2.865, -9.543], [-8.555, 4.61, -9.397], [-6.359, 3.103, -9.395], [-2.027, 2.721, -9.342], [-16.957, 5.863, -7.603], [-4.224, 5.969, -7.524], [-12.746, 0.069, -7.452], [-10.656, 1.582, -7.429], [-14.902, 1.438, -7.427], [-6.344, 1.492, -7.413], [-8.535, 0.165, -7.323], [-2.073, 1.328, -7.26], [-12.744, 4.501, -5.309], [-8.496, 4.501, -5.309], [-4.248, 4.501, -5.309], [-16.992, 4.501, -5.309], [-14.868, 2.953, -5.309], [-10.62, 2.953, -5.309], [-6.372, 2.953, -5.309], [-2.124, 2.953, -5.309], [-12.744, 0.047, -3.186], [-14.868, 1.5, -3.186], [-8.496, 0.047, -3.186], [-10.62, 1.5, -3.186], [-4.248, 0.047, -3.186], [-6.372, 1.5, -3.186], [-16.992, 0.047, -3.186], [-2.124, 1.5, -3.186], [-12.744, 4.501, -1.062], [-8.496, 4.501, -1.062], [-4.248, 4.501, -1.062], [-16.992, 4.501, -1.062], [-14.868, 2.953, -1.062], [-10.62, 2.953, -1.062], [-6.372, 2.953, -1.062], [-2.124, 2.953, -1.062], [-12.744, 0.047, 1.062], [-14.868, 1.5, 1.062], [-8.496, 0.047, 1.062], [-10.62, 1.5, 1.062], [-4.248, 0.047, 1.062], [-6.372, 1.5, 1.062], [-16.992, 0.047, 1.062], [-2.124, 1.5, 1.062], [-12.744, 4.501, 3.186], [-8.496, 4.501, 3.186], [-4.248, 4.501, 3.186], [-16.992, 4.501, 3.186], [-14.868, 2.953, 3.186], [-10.62, 2.953, 3.186], [-6.372, 2.953, 3.186], [-2.124, 2.953, 3.186], [-12.744, 0.047, 5.309], [-14.868, 1.5, 5.309], [-8.496, 0.047, 5.309], [-10.62, 1.5, 5.309], [-4.248, 0.047, 5.309], [-6.372, 1.5, 5.309], [-16.992, 0.047, 5.309], [-2.124, 1.5, 5.309], [-4.243, 4.44, 7.353], [-8.525, 4.448, 7.397], [-2.07, 2.969, 7.4], [-6.394, 2.949, 7.404], [-10.668, 2.934, 7.444], [-12.774, 4.509, 7.453], [-16.946, 4.512, 7.47], [-14.865, 2.9, 7.506], [-4.283, 0.102, 9.332], [-8.503, 5.999, 9.464], [-2.122, 1.432, 9.485], [-6.42, 1.453, 9.516], [-12.79, 0.091, 9.55], [-16.949, 0.066, 9.585], [-10.594, 1.442, 9.59], [-14.882, 1.577, 9.8], [-4.348, 4.322, 11.227], [-12.658, 4.332, 11.506], [-2.173, 2.921, 11.528], [-8.406, 4.499, 11.624], [-6.425, 2.813, 11.674], [-0.134, 4.531, 11.728], [-10.461, 2.86, 11.729], [-14.915, 2.993, 12.194], [-11.584, 5.598, 13.451], [-4.573, 5.442, 13.462], [-1.204, 5.59, 13.9], [-8.073, 5.617, 13.98], [-2.804, 2.218, 14.143], [-6.302, 2.182, 14.252], [-9.892, 2.192, 14.292], [-16.323, 2.126, 14.379], [-13.172, 2.172, 14.401], [-14.611, 5.361, 14.654], [-6.017, 0.236, 15.297], [-10.102, 0.242, 15.341], [-3.177, 0.227, 15.332], [-16.372, 0.224, 15.472], [-12.824, 0.258, 15.51], [-9.799, 4.029, 15.73], [-6.266, 4.018, 15.7], [-16.48, 3.972, 15.793], [-13.039, 4.005, 15.82], [-2.932, 4.036, 15.764], [-8.043, 2.089, 15.95], [-1.193, 2.092, 16.078], [-4.6, 2.196, 16.107], [-14.738, 2.098, 16.22], [-11.421, 2.208, 16.233], [-8.014, 5.158, 17.106], [-1.217, 5.167, 17.172], [-14.741, 5.173, 17.246], [-4.618, 5.154, 17.234], [-11.395, 5.149, 17.304], [-6.318, 0.951, 17.449], [-9.681, 0.939, 17.486], [-2.913, 0.944, 17.488], [-16.503, 0.932, 17.573], [-13.066, 0.943, 17.649], [-6.304, 3.191, 17.839], [-9.687, 3.188, 17.873], [-16.493, 3.182, 17.912], [-2.916, 3.183, 17.879], [-13.084, 3.191, 17.966], [-4.623, 1.473, 18.776], [-7.988, 1.475, 18.774], [-11.336, 1.482, 18.846], [-14.808, 1.486, 18.85], [-1.232, 1.483, 18.801], [-4.618, 3.677, 19.222], [-7.984, 3.71, 19.18], [-11.355, 3.679, 19.272], [-14.806, 3.703, 19.255], [-1.221, 3.705, 19.205], [-2.928, 5.473, 19.503], [-6.291, 5.484, 19.479], [-9.679, 5.479, 19.512], [-13.066, 5.444, 19.598], [-16.519, 5.463, 19.552], [-2.913, 2.488, 20.619], [-6.311, 2.485, 20.614], [-9.645, 2.487, 20.633], [-13.088, 2.46, 20.614], [-16.524, 2.479, 20.618], [-4.608, 0.7, 20.9], [-7.979, 0.688, 20.894], [-11.351, 0.703, 20.939], [-14.813, 0.696, 20.932], [-1.231, 0.697, 20.905], [-4.607, 4.47, 21.334], [-7.979, 4.465, 21.321], [-11.361, 4.476, 21.359], [-14.812, 4.476, 21.353], [-1.229, 4.472, 21.332], [-2.918, 0.183, 22.224], [-6.296, 0.179, 22.216], [-9.658, 0.181, 22.238], [-13.085, 0.168, 22.181], [-16.526, 0.179, 22.214], [-2.913, 3.96, 22.659], [-6.295, 3.95, 22.654], [-9.658, 3.962, 22.659], [-13.084, 3.945, 22.612], [-16.524, 3.961, 22.641], [-4.596, 2.168, 22.938], [-7.994, 2.156, 22.942], [-11.343, 2.18, 22.941], [-14.823, 2.188, 22.927], [-1.222, 2.171, 22.931], [-4.603, 5.179, 24.048], [-7.972, 5.162, 24.064], [-11.392, 5.172, 24.017], [-14.794, 5.197, 23.987], [-1.218, 5.165, 24.071], [-2.901, 0.957, 24.343], [-6.291, 0.956, 24.328], [-9.678, 0.92, 24.378], [-13.083, 0.976, 24.238], [-16.52, 0.953, 24.321], [-2.893, 3.18, 24.781], [-6.295, 3.162, 24.768], [-9.69, 3.152, 24.763], [-13.089, 3.174, 24.706], [-16.516, 3.177, 24.745], [-4.597, 1.47, 25.671], [-7.982, 1.444, 25.695], [-11.418, 1.457, 25.624], [-14.782, 1.481, 25.554], [-1.208, 1.473, 25.666]]}, "structure_relaxed_in_r2scan": {"lattice_angstrom": [[0.0, 6.001, 0.0], [-16.992, 0.0, 0.0], [-6.186, 1.507, 41.37]], "species": ["Si", "Si", "Si", "Si", "Si", "V", "V", "V", "V", "V", "V", "V", "V", "V", "V", "Si", "Si", "Si", "Si", "Si", "Co", "Co", "Co", "Co", "Co", "P", "P", "Co", "Co", "Co", "P", "P", "P", "In", "In", "In", "In", "As", "As", "As", "In", "In", "As", "In", "In", "In", "In", "In", "P", "P", "P", "In", "P", "As", "As", "As", "As", "In", "In", "In", "In", "In", "P", "In", "P", "In", "P", "In", "P", "As", "As", "As", "As", "In", "In", "In", "In", "In", "P", "In", "P", "In", "P", "In", "P", "As", "As", "As", "As", "In", "In", "In", "In", "In", "P", "In", "P", "In", "P", "In", "P", "As", "As", "In", "In", "In", "As", "As", "In", "In", "In", "P", "P", "In", "In", "P", "P", "As", "As", "In", "As", "In", "As", "In", "In", "In", "In", "In", "In", "As", "P", "P", "P", "P", "P", "Co", "Co", "Co", "Co", "Co", "Si", "Si", "Si", "Si", "Si", "V", "V", "V", "V", "V", "V", "V", "V", "V", "V", "Si", "Si", "Si", "Si", "Si", "Co", "Co", "Co", "Co", "Co", "Co", "Co", "Co", "Co", "Co", "Si", "Si", "Si", "Si", "Si", "V", "V", "V", "V", "V", "V", "V", "V", "V", "V", "Si", "Si", "Si", "Si", "Si", "Co", "Co", "Co", "Co", "Co", "Co", "Co", "Co", "Co", "Co", "Si", "Si", "Si", "Si", "Si", "V", "V", "V", "V", "V", "V", "V", "V", "V", "V", "Si", "Si", "Si", "Si", "Si", "Co", "Co", "Co", "Co", "Co", "Co", "Co", "Co", "Co", "Co"], "cartesian_positions_angstrom": [[-8.591, 2.194, -15.344], [-1.794, 2.189, -15.313], [-15.418, 2.214, -15.298], [-5.218, 2.189, -15.332], [-12.014, 2.166, -15.263], [-6.897, 4.015, -15.121], [-0.134, 4.006, -15.014], [-10.292, 3.994, -15.016], [-13.668, 3.989, -14.975], [-3.54, 3.953, -14.878], [-3.501, 0.891, -13.99], [-0.1, 0.934, -13.938], [-6.91, 0.943, -14.01], [-13.808, 1.019, -13.872], [-10.237, 1.004, -13.912], [-15.383, 5.038, -13.627], [-8.591, 5.143, -13.676], [-11.904, 5.245, -13.532], [-1.817, 5.113, -13.504], [-5.332, 5.192, -13.526], [-8.254, 3.008, -13.274], [-12.048, 3.022, -13.219], [-5.549, 2.963, -13.25], [-1.434, 2.829, -13.202], [-15.798, 2.767, -13.128], [-3.488, 2.698, -12.546], [-10.143, 2.871, -12.355], [-0.028, 4.902, -12.177], [-13.644, 5.004, -12.142], [-3.63, 4.752, -12.152], [-13.867, 2.814, -12.133], [-15.523, 0.636, -11.921], [-6.963, 2.069, -11.778], [-1.632, 0.775, -11.349], [-8.9, 0.346, -11.362], [-11.979, 0.941, -11.28], [-4.786, 0.758, -11.047], [0.008, 4.318, -9.85], [-12.906, 4.688, -9.724], [-4.049, 4.355, -9.717], [-10.746, 3.12, -9.567], [-14.827, 2.796, -9.558], [-8.531, 4.622, -9.421], [-6.35, 3.095, -9.417], [-1.991, 2.699, -9.348], [-16.942, 5.852, -7.609], [-4.222, 5.975, -7.536], [-12.737, 0.069, -7.466], [-10.656, 1.594, -7.437], [-14.898, 1.426, -7.393], [-6.347, 1.497, -7.405], [-8.537, 0.168, -7.339], [-2.063, 1.322, -7.249], [-12.744, 4.501, -5.309], [-8.496, 4.501, -5.309], [-4.248, 4.501, -5.309], [-16.992, 4.501, -5.309], [-14.868, 2.953, -5.309], [-10.62, 2.953, -5.309], [-6.372, 2.953, -5.309], [-2.124, 2.953, -5.309], [-12.744, 0.047, -3.186], [-14.868, 1.5, -3.186], [-8.496, 0.047, -3.186], [-10.62, 1.5, -3.186], [-4.248, 0.047, -3.186], [-6.372, 1.5, -3.186], [-16.992, 0.047, -3.186], [-2.124, 1.5, -3.186], [-12.744, 4.501, -1.062], [-8.496, 4.501, -1.062], [-4.248, 4.501, -1.062], [-16.992, 4.501, -1.062], [-14.868, 2.953, -1.062], [-10.62, 2.953, -1.062], [-6.372, 2.953, -1.062], [-2.124, 2.953, -1.062], [-12.744, 0.047, 1.062], [-14.868, 1.5, 1.062], [-8.496, 0.047, 1.062], [-10.62, 1.5, 1.062], [-4.248, 0.047, 1.062], [-6.372, 1.5, 1.062], [-16.992, 0.047, 1.062], [-2.124, 1.5, 1.062], [-12.744, 4.501, 3.186], [-8.496, 4.501, 3.186], [-4.248, 4.501, 3.186], [-16.992, 4.501, 3.186], [-14.868, 2.953, 3.186], [-10.62, 2.953, 3.186], [-6.372, 2.953, 3.186], [-2.124, 2.953, 3.186], [-12.744, 0.047, 5.309], [-14.868, 1.5, 5.309], [-8.496, 0.047, 5.309], [-10.62, 1.5, 5.309], [-4.248, 0.047, 5.309], [-6.372, 1.5, 5.309], [-16.992, 0.047, 5.309], [-2.124, 1.5, 5.309], [-4.248, 4.446, 7.351], [-8.523, 4.452, 7.386], [-2.077, 2.974, 7.41], [-6.396, 2.949, 7.415], [-10.663, 2.939, 7.451], [-12.774, 4.513, 7.444], [-16.947, 4.511, 7.457], [-14.862, 2.895, 7.517], [-4.288, 0.103, 9.343], [-8.499, 5.983, 9.476], [-2.13, 1.441, 9.483], [-6.423, 1.456, 9.518], [-12.786, 0.1, 9.552], [-16.944, 0.079, 9.572], [-10.585, 1.445, 9.572], [-14.88, 1.602, 9.8], [-4.348, 4.332, 11.238], [-12.662, 4.341, 11.498], [-2.167, 2.948, 11.52], [-8.436, 4.499, 11.632], [-6.436, 2.831, 11.676], [-0.135, 4.562, 11.709], [-10.483, 2.836, 11.737], [-14.931, 3.062, 12.22], [-11.609, 5.651, 13.44], [-4.572, 5.452, 13.486], [-1.175, 5.607, 13.9], [-8.094, 5.624, 13.991], [-2.83, 2.193, 14.137], [-6.306, 2.158, 14.263], [-9.889, 2.162, 14.306], [-16.301, 2.107, 14.385], [-13.147, 2.14, 14.414], [-14.627, 5.302, 14.658], [-6.044, 0.249, 15.293], [-10.11, 0.242, 15.356], [-3.146, 0.236, 15.336], [-16.365, 0.234, 15.469], [-12.854, 0.248, 15.513], [-9.795, 4.035, 15.747], [-6.297, 4.033, 15.71], [-16.485, 3.979, 15.808], [-13.023, 4.001, 15.847], [-2.898, 4.048, 15.76], [-8.063, 2.137, 15.958], [-1.177, 2.121, 16.077], [-4.602, 2.244, 16.132], [-14.721, 2.102, 16.221], [-11.412, 2.234, 16.248], [-8.022, 5.144, 17.116], [-1.2, 5.16, 17.171], [-14.745, 5.164, 17.228], [-4.611, 5.134, 17.19], [-11.393, 5.13, 17.296], [-6.318, 0.936, 17.44], [-9.688, 0.93, 17.498], [-2.909, 0.932, 17.479], [-16.49, 0.927, 17.568], [-13.059, 0.93, 17.654], [-6.306, 3.184, 17.833], [-9.685, 3.191, 17.885], [-16.494, 3.182, 17.909], [-2.906, 3.178, 17.866], [-13.079, 3.187, 17.977], [-4.62, 1.467, 18.744], [-7.982, 1.475, 18.758], [-11.337, 1.48, 18.836], [-14.803, 1.483, 18.835], [-1.223, 1.48, 18.776], [-4.612, 3.68, 19.2], [-7.981, 3.711, 19.188], [-11.357, 3.681, 19.281], [-14.806, 3.706, 19.253], [-1.217, 3.702, 19.21], [-2.921, 5.476, 19.498], [-6.285, 5.483, 19.479], [-9.685, 5.48, 19.526], [-13.063, 5.445, 19.611], [-16.516, 5.463, 19.559], [-2.915, 2.487, 20.611], [-6.302, 2.478, 20.603], [-9.646, 2.484, 20.637], [-13.092, 2.459, 20.618], [-16.518, 2.479, 20.625], [-4.603, 0.699, 20.891], [-7.977, 0.689, 20.893], [-11.356, 0.708, 20.952], [-14.81, 0.698, 20.939], [-1.23, 0.702, 20.905], [-4.601, 4.465, 21.318], [-7.979, 4.461, 21.321], [-11.362, 4.474, 21.369], [-14.811, 4.47, 21.353], [-1.222, 4.468, 21.331], [-2.917, 0.18, 22.226], [-6.29, 0.172, 22.214], [-9.656, 0.18, 22.247], [-13.085, 0.169, 22.202], [-16.524, 0.181, 22.219], [-2.913, 3.951, 22.656], [-6.289, 3.938, 22.644], [-9.659, 3.955, 22.671], [-13.09, 3.938, 22.623], [-16.52, 3.956, 22.66], [-4.594, 2.158, 22.933], [-7.993, 2.15, 22.946], [-11.347, 2.178, 22.965], [-14.821, 2.18, 22.95], [-1.221, 2.166, 22.942], [-4.603, 5.17, 24.042], [-7.957, 5.166, 24.047], [-11.406, 5.176, 24.017], [-14.791, 5.185, 24.012], [-1.224, 5.16, 24.075], [-2.909, 0.951, 24.354], [-6.284, 0.958, 24.328], [-9.673, 0.912, 24.401], [-13.089, 0.979, 24.275], [-16.52, 0.951, 24.335], [-2.907, 3.183, 24.79], [-6.285, 3.171, 24.77], [-9.68, 3.161, 24.786], [-13.088, 3.186, 24.733], [-16.516, 3.176, 24.782], [-4.603, 1.464, 25.678], [-7.966, 1.448, 25.694], [-11.406, 1.464, 25.643], [-14.786, 1.476, 25.594], [-1.217, 1.464, 25.678]]}}], "notes_on_the_results": {"notes": ["at electron barriers under 0.10 eV the Fermi level is inside r²SCAN's own conduction band, whose electrons may hold the barrier up", "the search could add or remove atoms at the chemical potentials given, as if from a reservoir, and the interface energy includes what that gained; had the two crystals been their only source, with pure elements left over or the alloy's proportions shifted, the same cells would give 1.83 J/m², or less if those elements reacted in turn"]}, "run_times": ["structure search with the learned potential PET-MAD, 2 runs (188 to 230 atoms): 859 to 1,581 s each on 16 vCPUs (AMD EPYC, Intel Xeon).", "r²SCAN relaxation in our DFT code (230 atoms): 217 s on 60 vCPUs (Intel Xeon).", "r²SCAN single point in our DFT code (230 atoms): 738 s on 60 vCPUs (AMD EPYC)."]}